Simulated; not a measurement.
{"film": "amorphous InGaZnO₄", "defect": "one added H", "series": "Added H atoms in amorphous InGaZnO₄, from site to site", "method": "Plane-wave PAW DFT in our DFT code, at the one k-point (¼, ¼, ¼) and at the film's own fixed lattice. r²SCAN found the structures, with the middle of a smooth cutoff at 330 eV in the searches and then at 540 eV. HSE06, DD-PBE0 and HISS are single points at those structures, at 510 eV. DD-PBE0 has 1/ε∞ = 0.276 of exact exchange, by the film's calculated ε∞, and HISS is a double range-separated hybrid. An even number of electrons was relaxed without spin, and then tested for a lower magnetic state in r²SCAN, but in the hybrids only at saddles with a narrow gap. \"HSE06, relaxed\" is no single point, but has each structure converged again in HSE06. At each charge DFT relaxed starting structures about the site, and for a full shell that stayed there a learned potential proposed more. The lowest form at the site was taken, which needn't be the lowest in the cell. Where hops were searched, it then settled, step by step, into any lower minimum that it reaches with its electrons kept, either over less than 0.2 eV or, if that minimum is no hop away, by a way no higher than its lowest hop. Values are for the settled form unless they say otherwise. H was searched throughout one sphere, of radius 3.5 Å about an O, so its forms lie at different places. At +1 it's a hydroxyl. At −1 it was searched as H⁻ on metal, and separately as a hydroxyl beside two electrons that metals trap within 4.2 Å of the H, and a level takes the lower of those in each method unless it says otherwise. That second search mostly began by drawing two metals together as the O between them made way. It had no learned potential, hops or settling, so how fast its form arises is unknown, and charge 0 wasn't started from it. A hop moves an O or H by over 1.5 Å to another site, or changes what an H is bonded to. It keeps any trapped electrons at every minimum and saddle on its way, and in r²SCAN has a barrier back of at least 0.15 eV. Its barrier is r²SCAN's highest saddle over the start, with no zero-point energy or correction for images. Where it has several, those within 0.1 eV of that one were tested too, and some lower ones, as where its prefactor is large. Its rate adds the waiting time over any of them that lengthens the wait by a quarter or more in some method. An untested one may still be the slowest. A rate is along that one way, and counts no time in any minimum but the start. A hop's end may fall further. A single hop may be undone, so these aren't the activation energies of diffusion. Climbing-image nudged elastic bands (NEBs) ran towards the likeliest neighbouring minima. A saddle was sought at each hump, and any that converged was relaxed down both sides, until saddles, or NEBs with no hump, joined the two ends, or a few rounds had run. The lowest hops found are given, with each sort of end in turn. Rates are from harmonic transition-state theory with quantum modes and no thermal expansion, times Skodje and Truhlar's tunnelling factor for a parabolic barrier. A prefactor is one saddle's rate divided by exp(−barrier/kT), so it includes the zero-point energy, which the barrier leaves out. Every method's rate has r²SCAN's prefactor, in which any other mode within 15 cm⁻¹ of zero counts as 15. The modes are the whole cell's, at the lower cutoff. Structures and charges are r²SCAN's. In, Ga and Zn count as bonded to O within 2.65, 2.35 and 2.5 Å, and to H within 2.45, 2.2 and 2.25. A bond to O is broken or made if it passes that by 0.15 Å on both sides. Coordinates are in Å from the O, the vacant site, the H or the middle of two H.", "film's_making": "The film is modelled by 8 cubic, periodic and stoichiometric cells of 168 atoms, with no surface and no hydrogen of their own. A learned potential cooled each from a melt, at 10 K/ps from 1,900 to 700 K, at no pressure. r²SCAN relaxed the cells to zero pressure, though a cube keeps a shear stress of about 1 GPa, and aged them: it put a vacancy (neutral, and +2) or a proton at each O, or a hydride beside each metal atom, relaxed, undid that and relaxed again, and kept any form that was over 0.04 eV lower with no O–O or metal–metal bond. A wider search can still find lower ones. A sputtered or ALD film isn't made so, and its structure may differ.", "known_errors": "At 34 sites r²SCAN's search was repeated with twice the effort and another seed. Of their 50 lowest barriers, 37 stayed within 0.05 eV. The rest moved by a median of 24%, and three several-fold, mostly as the defect began in another form. At the full cutoff and with opposite finite differences, 12 hops' r²SCAN prefactors moved by 0.08 of a decade (root mean square; 20%), but the harmonic approximation itself wasn't tested. Converged again in cells eight times as large, in r²SCAN at the lower cutoff, 61 barriers moved by 0.10 eV (root mean square; 12% of their mean), and most where the defect rearranges the film widely. Nine more had saddles whose filled level lay over r²SCAN's conduction edge or within 0.3 eV of it, and at least four of those ionised. Even with their electrons kept at the defect, the nine fell by 25% on average (17% in HSE06 at those structures), and two by over 75%. At the same structures, 31 r²SCAN barriers differed in VASP by 0.05 eV (root mean square; 6%). Against the RPA at the same structures, 36 barriers of defects with H were on average 12% lower in r²SCAN, and 7 to 8% in HSE06 and DD-PBE0, while HISS's scattered by 12%. For 24 of bare vacancies, the root mean square difference was 5% in HSE06 and DD-PBE0, 10% in r²SCAN and 14% in HISS. ", "lab_check": "We found no measurement of single hops in a film, or of H⁻'s, so only H⁺'s long-range diffusion was tested. For H⁺ in crystalline In₂O₃, HSE06's diffusivity at 450 °C was 6 times the measured one, within our bar of 30 times, but its activation energy was 44% (0.21 eV) too high, which misses our bar of 25%. In amorphous InGaZnO₄, HSE06's diffusivity (a geometric mean of eight cells) was off from four measured ones by a factor of 12 (from the logarithms' root mean square), within the bar of 30, being about 12 times too low at 100 °C and 19 times too high at 400. Its activation energy was 54% (0.44 eV) over the slope through those four, which misses the bar of 25%, and the other methods' were 46 to 68% over. The search was widened after the first comparison, in which HSE06 had a factor of 14 and 61%. The four are from one study, by way of a later paper's figure, of films rich in H whose ratio we took to be 1:1:1, and don't lie on one line: deuterium's slope up to 200 °C is 0.89 eV, and H's from 300 °C is 1.29. In crystalline ZnO, where we set no bar as measured slopes disagree, HSE06's diffusivity at 300 °C was about 85 times two measured ones, which traps may lower. Models of films' anneals and transistors' drift that were built on like calculations have missed their tests against measurements.", "cell": {"atoms": "In24 Ga24 Zn24 O96", "side_Å": 12.75, "film's_density_g/cm³": 5.84}, "site": "cell 6, site 92, an O that was chosen at random, apart from its cell's others", "charges": [{"charge": "+1", "start": {"hydrogen_is": "a hydroxyl", "hydrogen": [{"nearest_O_Å": 0.985, "next_O_Å": 1.85, "between_those_O_Å": 2.81, "nearest_O's_metals": "Ga at 1.85 Å (4 O), Ga at 2.14 Å (6 O)", "Bader_charge_e": 0.62}]}, "search": "36 relaxations at neighbouring places, 45 NEBs and 53 saddles", "hops": [{"hop": "the proton moves to another O", "saddles_on_the_way": 2, "at_the_highest": "a rearrangement on the way", "H_moves_Å": [1.87], "film's_change": {"furthest_move": "Zn by 1.47 Å", "move_over_0.5_Å": "1 Zn and 1 O", "bonds_broken": "1 In–O and 3 Zn–O", "bonds_made": "2 In–O, 1 Ga–O and 1 Zn–O"}, "saddle": {"its_unstable_mode_moves_most": "Zn", "hydrogen": [{"nearest_O_Å": 0.975, "next_O_Å": 2.07, "between_those_O_Å": 2.74, "nearest_O's_metals": "Zn at 1.92 Å (3 O), Ga at 2.05 Å (5 O), Zn at 2.10 Å (5 O)", "Bader_charge_e": 0.59}], "atoms_within_3.5_Å_of_the_moving_H_xyz": "H 0.00 0.00 0.00; O 0.76 -0.14 -0.59; O 0.14 0.71 1.94; Zn 1.06 -1.91 0.50; Zn 1.65 1.53 -0.26; O -0.87 -2.26 0.84; Ga 0.89 -1.14 -2.37; O -0.59 0.08 -2.82; Ga -0.68 1.86 -2.17; Zn -2.55 -1.36 0.57; Ga -1.54 1.09 2.42; O 0.70 2.69 -1.39; O 2.37 -1.08 1.70; O 0.80 -2.72 -1.35; O -2.19 2.01 -1.12; Ga 1.86 0.47 2.80; O 2.58 1.82 1.32; O -3.15 -0.82 -1.16", "imaginary_wavenumber_cm⁻¹": 101}, "end": {"hydrogen_is": "a hydroxyl", "hydrogen": [{"nearest_O_Å": 0.973, "next_O_Å": 2.19, "between_those_O_Å": 3.13, "nearest_O's_metals": "Zn at 1.98 Å (4 O), Ga at 2.02 Å (5 O), Zn at 2.07 Å (5 O)", "Bader_charge_e": 0.58}]}, "end_over_the_start_eV": {"r²SCAN": 0.06, "HSE06": -0.01, "DD-PBE0": -0.04, "HISS": -0.13, "HSE06, relaxed": 0.0}, "barrier_eV": {"r²SCAN": 0.48, "HSE06": 0.48, "DD-PBE0": 0.47, "HISS": 0.46, "HSE06, relaxed": 0.49}, "barrier's_range_across_methods": {"eV": 0.04, "percent_of_their_mean": 8}, "zero-point_change_eV": -0.02, "rates": {"100 °C": {"prefactor_THz": 3.4, "log10_of_the_rate_per_second": {"r²SCAN": 6.0, "HSE06": 6.1, "DD-PBE0": 6.1, "HISS": 6.3, "HSE06, relaxed": 5.9}, "range_in_decades": 0.5, "H's_rate_over_D's": 1.1}, "250 °C": {"prefactor_THz": 3.4, "log10_of_the_rate_per_second": {"r²SCAN": 7.9, "HSE06": 7.9, "DD-PBE0": 8.0, "HISS": 8.1, "HSE06, relaxed": 7.8}, "range_in_decades": 0.3, "H's_rate_over_D's": 1.0}, "400 °C": {"prefactor_THz": 3.4, "log10_of_the_rate_per_second": {"r²SCAN": 8.9, "HSE06": 8.9, "DD-PBE0": 9.0, "HISS": 9.1, "HSE06, relaxed": 8.8}, "range_in_decades": 0.3, "H's_rate_over_D's": 1.0}}}, {"hop": "the proton moves to another O", "saddles_on_the_way": 3, "at_the_highest": "a rearrangement on the way", "H_moves_Å": [1.75], "film's_change": {"furthest_move": "O by 1.43 Å", "move_over_0.5_Å": "4 O, 1 Ga and 2 Zn", "bonds_broken": "2 Ga–O and 3 Zn–O", "bonds_made": "2 Ga–O and 4 Zn–O"}, "saddle": {"its_unstable_mode_moves_most": "Ga", "hydrogen": [{"nearest_O_Å": 0.974, "next_O_Å": 2.34, "between_those_O_Å": 3.24, "nearest_O's_metals": "Ga at 1.85 Å (4 O), Zn at 2.27 Å (5 O)", "Bader_charge_e": 0.6}], "moving_O's_metals": "Ga at 1.91 Å (4 O), Zn at 1.96 Å (4 O), In at 2.13 Å (6 O)", "atoms_within_3.5_Å_of_the_moving_O_xyz": "O 0.00 0.00 0.00; Ga -0.36 -1.26 1.40; Zn -0.27 -0.14 -1.94; In 0.34 2.10 0.11; H -2.33 -0.27 -0.28; Ga 2.36 -0.22 -0.77; O 1.17 -0.75 2.36; O -2.56 -1.00 0.33; O 2.44 1.33 0.12; O -0.25 -2.78 0.19; O 0.11 1.89 -2.08; O 1.72 -0.29 -2.47; O -1.68 -1.29 -2.43; O 2.82 -1.76 -0.01; O 0.43 2.67 2.09; O -1.20 0.20 3.21; Zn -1.87 -2.77 -0.91", "imaginary_wavenumber_cm⁻¹": 121}, "end": {"hydrogen_is": "a hydroxyl", "hydrogen": [{"nearest_O_Å": 0.974, "next_O_Å": 2.13, "between_those_O_Å": 2.58, "nearest_O's_metals": "Zn at 2.08 Å (4 O), Ga at 2.08 Å (6 O), In at 2.17 Å (6 O)", "Bader_charge_e": 0.6}]}, "end_over_the_start_eV": {"r²SCAN": -0.03, "HSE06": -0.07, "DD-PBE0": -0.07, "HISS": -0.11, "HSE06, relaxed": -0.06}, "barrier_eV": {"r²SCAN": 0.6, "HSE06": 0.56, "DD-PBE0": 0.56, "HISS": 0.53, "HSE06, relaxed": 0.57}, "barrier's_range_across_methods": {"eV": 0.07, "percent_of_their_mean": 13}, "zero-point_change_eV": 0.0, "rates": {"100 °C": {"prefactor_THz": 0.53, "log10_of_the_rate_per_second": {"r²SCAN": 3.6, "HSE06": 4.2, "DD-PBE0": 4.2, "HISS": 4.6, "HSE06, relaxed": 4.0}, "range_in_decades": 1.0, "H's_rate_over_D's": 1.0}, "250 °C": {"prefactor_THz": 0.58, "log10_of_the_rate_per_second": {"r²SCAN": 6.0, "HSE06": 6.4, "DD-PBE0": 6.4, "HISS": 6.7, "HSE06, relaxed": 6.3}, "range_in_decades": 0.7, "H's_rate_over_D's": 1.0}, "400 °C": {"prefactor_THz": 0.62, "log10_of_the_rate_per_second": {"r²SCAN": 7.3, "HSE06": 7.6, "DD-PBE0": 7.6, "HISS": 7.8, "HSE06, relaxed": 7.5}, "range_in_decades": 0.6, "H's_rate_over_D's": 1.0}}}, {"hop": "the proton moves to another O", "saddles_on_the_way": 1, "H_moves_Å": [2.38], "film's_change": {"furthest_move": "Zn by 1.65 Å", "move_over_0.5_Å": "3 Zn and 3 O", "bonds_broken": "3 Zn–O", "bonds_made": "1 Ga–O and 2 Zn–O"}, "saddle": {"its_unstable_mode_moves_most": "H", "hydrogen": [{"nearest_O_Å": 1.227, "next_O_Å": 1.25, "between_those_O_Å": 2.47, "nearest_O's_metals": "Ga at 1.84 Å (4 O), Zn at 2.06 Å (4 O)", "Bader_charge_e": 0.6}], "atoms_within_3.5_Å_of_the_moving_H_xyz": "H 0.00 0.00 0.00; O 0.35 1.14 0.30; O -0.34 -1.10 -0.47; Zn 1.52 -0.81 -1.30; Ga -1.29 1.78 0.85; Zn -2.11 -0.65 -1.14; O -2.67 0.51 0.48; Zn 1.32 2.19 -1.17; O 2.81 -0.29 0.03; O 1.22 0.91 -2.61; Ga 2.50 1.14 1.35; Zn -0.46 -3.03 0.36; Zn 0.25 -1.14 2.98; O 2.02 -0.23 2.62; O 0.82 -2.68 1.97", "imaginary_wavenumber_cm⁻¹": 969}, "end": {"hydrogen_is": "a hydroxyl", "hydrogen": [{"nearest_O_Å": 0.97, "next_O_Å": 2.28, "between_those_O_Å": 2.92, "nearest_O's_metals": "Zn at 2.01 Å (4 O), Zn at 2.09 Å (4 O), Zn at 2.12 Å (5 O)", "Bader_charge_e": 0.57}]}, "end_over_the_start_eV": {"r²SCAN": 0.44, "HSE06": 0.39, "DD-PBE0": 0.39, "HISS": 0.37, "HSE06, relaxed": 0.41}, "barrier_eV": {"r²SCAN": 0.76, "HSE06": 0.74, "DD-PBE0": 0.76, "HISS": 0.81, "HSE06, relaxed": 0.76}, "barrier's_range_across_methods": {"eV": 0.06, "percent_of_their_mean": 8}, "zero-point_change_eV": -0.11, "rates": {"100 °C": {"prefactor_THz": 42.0, "log10_of_the_rate_per_second": {"r²SCAN": 3.3, "HSE06": 3.6, "DD-PBE0": 3.4, "HISS": 2.7, "HSE06, relaxed": 3.4}, "range_in_decades": 0.9, "H's_rate_over_D's": 4.9}, "250 °C": {"prefactor_THz": 12.0, "log10_of_the_rate_per_second": {"r²SCAN": 5.7, "HSE06": 5.9, "DD-PBE0": 5.8, "HISS": 5.3, "HSE06, relaxed": 5.8}, "range_in_decades": 0.6, "H's_rate_over_D's": 3.1}, "400 °C": {"prefactor_THz": 6.3, "log10_of_the_rate_per_second": {"r²SCAN": 7.1, "HSE06": 7.2, "DD-PBE0": 7.1, "HISS": 6.8, "HSE06, relaxed": 7.1}, "range_in_decades": 0.5, "H's_rate_over_D's": 2.4}}}], "notes": ["The search ended while the defect was still finding lower forms, so few of this one's hops were tried."]}, {"charge": "−1", "start": {"hydrogen_is": "H on metal", "hydrogen": [{"nearest_O_Å": 2.433, "its_metals": "Zn at 1.71 Å (4 O), Ga at 1.80 Å (4 O)", "Bader_charge_e": -0.46}]}, "search": "22 relaxations at neighbouring places, 12 NEBs and 14 saddles", "ionising": "It can give electrons to the conduction band, as it becomes a hydroxyl. In r²SCAN the lowest such way found has its top 1.06 eV over the start. That is only an upper bound, and has no rate, since the band lies well over its true edge at this k-point.", "hops": [{"hop": "H moves among the metals", "saddles_on_the_way": 1, "H_moves_Å": [2.32], "film's_change": {"furthest_move": "O by 0.98 Å", "move_over_0.5_Å": "2 O and 1 Zn", "bonds_broken": "2 Zn–O", "bonds_made": "1 Zn–O"}, "saddle": {"its_unstable_mode_moves_most": "H", "hydrogen": [{"nearest_O_Å": 2.27, "its_metals": "Ga at 1.63 Å (4 O), Zn at 1.91 Å (4 O)", "Bader_charge_e": -0.44}], "atoms_within_3.5_Å_of_the_moving_H_xyz": "H 0.00 0.00 0.00; Ga -0.42 -0.28 1.55; Zn 1.89 0.19 -0.17; O -1.15 0.52 -1.89; O 1.40 -0.99 1.53; O -1.72 1.15 1.19; Zn -1.50 1.97 -0.55; O 1.73 -1.24 -1.52; O 1.50 1.43 -1.64; Ga 0.57 0.17 -2.58; O -1.95 -1.56 1.44; Zn -1.54 -2.71 -0.17; Zn 1.79 -2.57 -0.02; O -0.43 0.14 3.36; Ga -2.66 -0.56 -2.09", "imaginary_wavenumber_cm⁻¹": 207}, "end": {"hydrogen_is": "H on metal", "hydrogen": [{"nearest_O_Å": 2.437, "its_metals": "Zn at 1.69 Å (3 O), Ga at 1.74 Å (4 O)", "Bader_charge_e": -0.47}]}, "end_over_the_start_eV": {"r²SCAN": 0.04, "HSE06": 0.12, "DD-PBE0": 0.13, "HISS": 0.12, "HSE06, relaxed": 0.11}, "barrier_eV": {"r²SCAN": 0.56, "HSE06": 0.57, "DD-PBE0": 0.58, "HISS": 0.57, "HSE06, relaxed": 0.56}, "barrier's_range_across_methods": {"eV": 0.01, "percent_of_their_mean": 2}, "zero-point_change_eV": -0.02, "rates": {"100 °C": {"prefactor_THz": 25.0, "log10_of_the_rate_per_second": {"r²SCAN": 5.8, "HSE06": 5.7, "DD-PBE0": 5.6, "HISS": 5.6, "HSE06, relaxed": 5.8}, "range_in_decades": 0.2, "H's_rate_over_D's": 1.1}, "250 °C": {"prefactor_THz": 26.0, "log10_of_the_rate_per_second": {"r²SCAN": 8.0, "HSE06": 7.9, "DD-PBE0": 7.9, "HISS": 7.9, "HSE06, relaxed": 8.0}, "range_in_decades": 0.1, "H's_rate_over_D's": 1.1}, "400 °C": {"prefactor_THz": 26.0, "log10_of_the_rate_per_second": {"r²SCAN": 9.2, "HSE06": 9.1, "DD-PBE0": 9.1, "HISS": 9.1, "HSE06, relaxed": 9.2}, "range_in_decades": 0.1, "H's_rate_over_D's": 1.1}}}, {"hop": "H moves among the metals", "saddles_on_the_way": 1, "H_moves_Å": [3.58], "film's_change": {"furthest_move": "Zn by 0.72 Å", "move_over_0.5_Å": "1 Zn and 2 O", "bonds_broken": "1 Zn–O", "bonds_made": "1 Zn–O"}, "saddle": {"its_unstable_mode_moves_most": "H", "hydrogen": [{"nearest_O_Å": 2.277, "its_metals": "Zn at 1.61 Å (4 O), Ga at 1.85 Å (4 O), In at 2.25 Å (5 O)", "Bader_charge_e": -0.46}], "atoms_within_3.5_Å_of_the_moving_H_xyz": "H 0.00 0.00 0.00; Zn 0.36 -1.56 0.20; Ga -0.77 0.34 -1.65; In -1.40 1.05 1.42; O 0.03 -0.52 2.22; O 0.78 1.38 -1.64; O -0.63 -1.52 -1.78; O -2.03 1.30 -0.62; O 0.53 2.03 1.34; Ga 1.51 0.68 2.15; O -1.13 -2.76 0.60; Zn 0.98 2.94 -0.35; O 2.04 -2.44 0.51", "imaginary_wavenumber_cm⁻¹": 120}, "end": {"hydrogen_is": "H on metal", "hydrogen": [{"nearest_O_Å": 2.491, "its_metals": "In at 1.83 Å (5 O), In at 2.28 Å (5 O)", "Bader_charge_e": -0.42}]}, "end_over_the_start_eV": {"r²SCAN": 0.0, "HSE06": 0.0, "DD-PBE0": 0.0, "HISS": -0.03, "HSE06, relaxed": 0.0}, "barrier_eV": {"r²SCAN": 0.61, "HSE06": 0.61, "DD-PBE0": 0.62, "HISS": 0.64, "HSE06, relaxed": 0.61}, "barrier's_range_across_methods": {"eV": 0.04, "percent_of_their_mean": 6}, "zero-point_change_eV": -0.01, "rates": {"100 °C": {"prefactor_THz": 19.0, "log10_of_the_rate_per_second": {"r²SCAN": 5.0, "HSE06": 5.0, "DD-PBE0": 4.9, "HISS": 4.6, "HSE06, relaxed": 5.1}, "range_in_decades": 0.5, "H's_rate_over_D's": 1.0}, "250 °C": {"prefactor_THz": 20.0, "log10_of_the_rate_per_second": {"r²SCAN": 7.4, "HSE06": 7.4, "DD-PBE0": 7.4, "HISS": 7.1, "HSE06, relaxed": 7.5}, "range_in_decades": 0.3, "H's_rate_over_D's": 1.0}, "400 °C": {"prefactor_THz": 21.0, "log10_of_the_rate_per_second": {"r²SCAN": 8.7, "HSE06": 8.8, "DD-PBE0": 8.7, "HISS": 8.5, "HSE06, relaxed": 8.8}, "range_in_decades": 0.3, "H's_rate_over_D's": 1.0}}}]}], "note_on_the_runs": "A run of rough relaxations has up to four, with the time of all and the steps of the longest.", "run_times": ["rough r²SCAN relaxations of a search, in our DFT code, 11 runs (169 atoms): 100 to 370 s each on 8 vCPUs (AMD EPYC, Intel Xeon).", "rough r²SCAN bands, with their saddles and descents, in our DFT code, 57 runs (169 atoms): 115 to 1,733 s each on 8 vCPUs (AMD EPYC, Intel Xeon).", "rough r²SCAN relaxations of a search, in our DFT code, 5 runs (169 atoms): 355 to 1,846 s each on 4 vCPUs (AMD EPYC, Intel Xeon).", "r²SCAN saddle search and single point, in our DFT code, 6 runs (169 atoms): 214 to 546 s each on 8 vCPUs (AMD EPYC).", "single points in HSE06, DD-PBE0, HISS, with the search for lower states, in our DFT code, 5 runs (169 atoms): 42 to 48 s each on one H100.", "HSE06 saddle search and single point, in our DFT code, 2 runs (169 atoms): 30 to 33 s each on one H100.", "r²SCAN relaxation and single point, in our DFT code, 5 runs (169 atoms): 159 to 321 s each on 8 vCPUs (AMD EPYC, Intel Xeon).", "HSE06 relaxation and single point, in our DFT code, 3 runs (169 atoms): 24 to 27 s each on one H100.", "the whole cell's rough r²SCAN force constants, by finite differences, in our DFT code, 5 runs (169 atoms): 180 to 221 s each on one H100.", "single points in HSE06, DD-PBE0, HISS, with the search for lower states, in our DFT code, 5 runs (169 atoms): 37 to 65 s each on one H200.", "HSE06 saddle search and single point, in our DFT code, 3 runs (169 atoms): 27 to 29 s each on one H200.", "the whole cell's rough r²SCAN force constants, by finite differences, in our DFT code, 4 runs (169 atoms): 161 to 176 s each on one H200.", "HSE06 relaxation and single point, in our DFT code, 2 runs (169 atoms): 21 to 23 s each on one H200.", "single points in r²SCAN, HSE06, DD-PBE0, HISS, with the search for lower states, in our DFT code, 3 runs (169 atoms): 40 to 59 s each on one H100."]}